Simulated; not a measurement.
{"fragment": "SiCl", "formula": "SiCl", "face": "NiSi(111)", "about": "Part of a network of reactions for the thermal atomic layer deposition of NiSi on itself. The slab was cut from the crystal at rev-vdW-DF2's lattice (a = 5.156, b = 3.364, c = 5.600 Å), and is 8.2 Å thick, with its lowest 57% of atoms held and Ni and Si outermost. In rev-vdW-DF2 it had the lowest surface energy, by only 1 to 3%, of 39 endings of 9 low-index faces that aren't polar, each in its smallest cell, at chemical potentials midway between those of the film's equilibria with its two neighbouring solids. In rev-vdW-DF2's tests of this slab with Cl, CO and an adatom, a finer k-mesh than the energies' moved an energy of adsorption by up to 0.01 eV (0.8%), a wider cell (where the site was the same) by 0.009 eV (0.7%), and more held layers by 0.03 eV (2.3%), where the percentages are of those energies' mean size.", "method": "Plane-wave PAW DFT. rev-vdW-DF2 made the structures and vibrations, from starts that learned potentials proposed, and r²SCAN+rVV10, optB88-vdW and RPBE are single points on those structures. optB88-vdW is close kin to rev-vdW-DF2, so their agreement shows little, and RPBE has no dispersion, so it binds large fragments too weakly. A star marks what is adsorbed. Each fragment is alone in its cell on a clean face, where a film that grows is crowded and rough. Energies are electronic, with no zero-point energy unless they say so. The slab is Ni42Si48, with its lowest 51 atoms held, in a cell of 1.16 nm² by 25 Å, with a dipole correction. Its k-mesh is 2×2 shifted for structures and 3×3 shifted for energies, which are extrapolated from a Gaussian smearing of 0.2 eV. Each energy had a search for lower electronic states. rev-vdW-DF2's also tested for a magnet, and the other methods have spin only where it found one. Free molecules and solids were relaxed in rev-vdW-DF2 too, in cells and meshes of their own, and each method has one cutoff for them and the slab. Atoms count as bonded within 1.22 times the sum of their covalent radii plus 0.1 Å, and hollows of different stacking aren't told apart. Wavenumbers are with the slab held still, so by the reduced mass the stretch of a bond to one of its atoms is too low, by up to about half where that atom is much the lighter.", "search": "The learned potential PET-MAD relaxed 40 starts, which were made by docking it at random sites. It then tried 16 changes to the lowest. Another learned potential relaxed 48 more starts. DFT relaxed 3 of the proposed structures.", "known_errors": ["Against 9 binding energies of H, O and small molecules on Ru, Rh and Ir, derived from measurements, the mean absolute error was 0.33 eV (29% of the mean size) in rev-vdW-DF2, 0.49 (43%) in r²SCAN+rVV10, 0.33 (29%) in optB88-vdW and 0.29 (25%) in RPBE. In rev-vdW-DF2, all of them were too strong. RPBE's error is mostly that of NH₃ and two alkanes, which it binds too weakly or not at all. In rev-vdW-DF2, 7 differences between them of over 0.2 eV (0.61 on average) were 25% off, and 100% had the right sign. So rev-vdW-DF2 missed our pass mark (0.2 eV and 25%, with differences under 50% off and 85% right in sign). Trends between faces are barely tested. No measured case had a halogen, a precursor or a large ligand, or was on Mo or a compound.", "A random 75 early fragments were searched again, about three times as hard and from another seed. In rev-vdW-DF2 that found a state over 0.1 eV lower (3% of a mean formation energy) in 6 of them, by at most 0.8 eV. The larger ones among them had had about 50 to 65 starts on PET-MAD, where later ones have 112."], "first_starts_that_became_something_else_on_PET-MAD": {"Cl* + Si*": 10}, "formation_energy_eV": {"reaction": "SiH4(g) + HCl(g) → SiCl* + 2.5 H2(g)", "rev-vdW-DF2": -1.88, "r²SCAN+rVV10": -2.06, "optB88-vdW": -1.77, "RPBE": -1.41, "range": "0.65 eV, 37% of their mean size (0.29 eV without RPBE)", "signs": "agree"}, "in_rev-vdW-DF2": {"bonded": "Si to 2 Ni and 3 Si", "bonds_to_the_slab_Å": {"Si1–Si(s)": [2.37, 2.4, 2.43], "Si1–Ni(s)": [2.52, 2.6]}, "own_bonds_Å": {"Si1–Cl2": 2.1}, "bader_charge_e": -0.08, "bader_charges_e": {"Si1": 0.65, "Cl2": -0.73}, "work_function_eV": {"clean": 4.92, "with_it": 5.13}, "d_band_centre_of_the_bonded_atoms_when_clean_eV": -2.1, "largest_move_of_a_slab_atom_Å": 0.26, "wavenumbers_cm-1": "63 79 156 250 296 492", "poses_and_their_eV_above_it_on_the_structures_mesh": [["Si to 2 Ni and 3 Si", 0.0], ["Si to 1 Ni and 3 Si", 0.25], ["Si to 1 Ni and 3 Si", 0.37]], "structure_Å": "Si1 0.00 0.00 0.66; Cl2 -0.05 0.87 2.57; Ni(s) 1.28 0.86 -1.33; Si(s) -0.77 1.83 -0.73; Si(s) -1.06 -1.95 -0.19; Ni(s) -2.44 0.08 -0.24; Si(s) 2.16 -0.87 0.07"}, "run_times": ["a search for a fragment's poses with the learned potential PET-MAD (92 atoms): 185 s on 16 vCPUs (AMD EPYC).", "relaxations with a learned potential, and not DFT (92 atoms): 5 s on one shared H100.", "rev-vdW-DF2 relaxation of a slab, 4 runs (90 to 92 atoms): 40 to 75 s each on 16 vCPUs (AMD EPYC).", "rev-vdW-DF2 single point on a slab, with a search for lower electronic states, 3 runs (90 to 92 atoms): 27 to 361 s each on 16 vCPUs (AMD EPYC).", "r²SCAN+rVV10 single point on a slab, with a search for lower electronic states, 2 runs (90 to 92 atoms): 126 to 155 s each on 16 vCPUs (AMD EPYC).", "optB88-vdW single point on a slab, with a search for lower electronic states, 2 runs (90 to 92 atoms): 44 to 48 s each on 16 vCPUs (AMD EPYC).", "RPBE single point on a slab, with a search for lower electronic states, 2 runs (90 to 92 atoms): 29 to 45 s each on 16 vCPUs (AMD EPYC).", "rev-vdW-DF2 force constants of an adsorbate by finite differences in the DFT code (92 atoms): 211 s on 16 vCPUs (AMD EPYC)."]}